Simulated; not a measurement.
{"material": "Two layers of MoSSe (S–Mo–Se from the bottom), antiparallel", "series": ["One layer on MoSSe (S–Mo–Se from the bottom), antiparallel, on a common lattice: the upper layer changes", "MoSSe (S–Mo–Se from the bottom) on one layer, antiparallel, on a common lattice: the lower layer changes"], "method": "Plane-wave PAW DFT in VASP, with static nuclei and a dipole correction, for a free-standing stack. It's relaxed in r²SCAN+rVV10 at 380 eV and 12×12 k-points, and again in each of rev-vdW-DF2, optB86b-vdW and LDA, on that method's own lattice. The lattice is the lone layer's. HSE06-D3(BJ) gives single points on the r²SCAN+rVV10 structures, at 350 eV and 9×9 k-points. Levels are generalised Kohn–Sham ones, on the mesh and the lines of symmetry, or for HSE06 on its mesh and at the main method's edges and valleys. Spin–orbit coupling is left out unless it's named, and starts with spin were tried in r²SCAN+rVV10. Each layer's type of structure is assumed, and it may never have been made in that form. The whole upper layer is shifted along the cell's long diagonal, and at each shift only its mean place in the plane is held. Each stacking keeps its symmetry, which in the hollows is threefold. Barriers and stresses are read from a Fourier series through those energies and slopes. Real bilayers switch by moving their walls, so the barrier gives no coercive field. The FFT grids are set by hand, so that compared runs share them, and VASP warns wherever one is under its accurate size.", "definitions": "In the eclipsed stacking the facing anions lie over each other, and the hollow ones are a third and two thirds of the cell's long diagonal from it. A stacking's letters are its planes' sites from the bottom, with capitals for the anions and a space between layers. Two layers are parallel if the sites run the same way from the first plane of each to its second. The binding energy is against the layers alone on the same lattice, per area of one interface, and a spacing is between the facing planes of atoms. The potential's step is the electrostatic potential in the vacuum above less that below, and so is positive where the dipole points up. An electron's vacuum level is that much higher below than above. The polarisation is the dipole per area, which is ε₀ times the step. The moved electrons are those that cross the middle of a gap as the layers are put together.", "known_errors": ["Against measurements, r²SCAN+rVV10's mean absolute error, as a share of their mean, is 16% for the steps of BN's and four dichalcogenides' parallel stacks of 2 to 6 layers (chiefly Wang et al., arXiv:2108.07659, and Cao et al., arXiv:2407.20303; 14 values, mostly too low; 18% in changes between like cases, with 13 of 16 the right way; mark met); 2.8% for a BN bilayer's steps up to 1.7 GPa (arXiv:2609.30491; 5 values, mostly too high; 13% in changes between like cases, with 10 of 10 the right way; mark met); 6% for the splittings at K between the layers of WSe₂ (2 values; 36% in changes between like cases, with 1 of 1 the right way; mark met); 7% for bilayers' shear modes (10 values, mostly too low; 29% in changes between like cases, with 4 of 4 the right way; mark met); 6% for their breathing modes (7 values, mostly too low; 48% in changes between like cases, with 5 of 5 the right way; mark met); 51% for a shear wall's width in WS₂ (Weston et al., arXiv:1911.12664, who don't define it; 1 value, too high; mark missed); 0.3% for hexagonal layers' lattice constants, against their bulk crystals' (11 values, mostly too high; 2.2% in changes between like cases, with 53 of 53 the right way; mark met); 1.6% for the distances between layers' middles, against their bulk crystals' (13 values, mostly too high; 3.4% in changes between like cases, with 67 of 67 the right way; mark met). The marks are our own, and were set beforehand.", "Barriers and binding energies weren't checked against measurements. In an early sample of these bilayers, the bridge's energy differs from the RPA's by 6% (40 cases, and 30% at worst) in r²SCAN+rVV10, and by 77% (40 cases, mostly above, and 124% at worst) in HSE06-D3(BJ). Neither the RPA nor HSE06-D3(BJ) has its own spacings, on which that energy depends steeply.", "The LDA has no long-range dispersion. Its binding energies in an early sample of bilayers differ from r²SCAN+rVV10's by 34% (144 cases, mostly below, and 50% at worst).", "In an early sample, Quantum ESPRESSO differs from VASP by 7% (47 cases, mostly below, and at worst −9.9 against +1.9 mV) in the step, and 11% (56 cases, mostly below, and 18% at worst) in the bridge's energy. Each such percentage is the sum of the differences' sizes over the sum of the values'. A later case can differ by more than the sample's worst.", "A Janus layer's own step differs between the codes through Quantum ESPRESSO's potentials, which were made for PBE. In one MoSSe layer its step is 11% under VASP's with PseudoDojo's and 5% over with SG15's, while harder potentials move VASP's by under 2%.", "Band edges and gaps weren't checked against measurements. These methods' gaps, HSE06's included, are usually under a free layer's quasiparticle gap."], "layers_from_the_bottom": [{"layer": "MoSSe (S–Mo–Se from the bottom)", "structure": "trigonal prismatic (H)", "r²SCAN+rVV10": {"own_lattice_constant_A": 3.236, "strain_percent": 0.0, "size_of_its_own_step_V": 0.741}}], "symmetry": "The two hollow stackings aren't related by symmetry, so they can differ in energy, and their dipoles needn't be opposite.", "lattice_constant_A": {"r²SCAN+rVV10": 3.236, "rev-vdW-DF2": 3.228, "optB86b-vdW": 3.225, "LDA": 3.182}, "binding_energy_in_the_lower_hollow_meV_per_A2": {"r²SCAN+rVV10": 21.81, "LDA": 13.57}, "stackings": {"first hollow": {"sites": "AbA BaB", "spacing_A": {"r²SCAN+rVV10": 3.188, "rev-vdW-DF2": 3.101, "optB86b-vdW": 3.114, "LDA": 2.983}, "potential's_step_mV": {"r²SCAN+rVV10": 1395.8, "rev-vdW-DF2": 1385.1, "optB86b-vdW": 1396.1, "LDA": 1318.3, "HSE06-D3(BJ)": 1499.5}, "upward_force_left_on_the_upper_layer_eV_per_A_per_cell": {"HSE06-D3(BJ)": -0.138}, "electrons_moved_up_1e12_per_cm2": {"r²SCAN+rVV10": [2.69]}, "shear_mode_of_rigid_layers_per_cm": {"r²SCAN+rVV10": 18.7, "rev-vdW-DF2": 19.8, "optB86b-vdW": 19.5, "LDA": 22.4}, "breathing_mode_of_rigid_layers_per_cm": {"r²SCAN+rVV10": 33.3, "rev-vdW-DF2": 34.5, "optB86b-vdW": 33.9, "LDA": 35.8}, "gap_eV": {"r²SCAN+rVV10": 0.875, "rev-vdW-DF2": 0.891, "rev-vdW-DF2 with spin–orbit coupling": 0.872, "optB86b-vdW": 0.906, "LDA": 0.89, "HSE06": 1.232}, "valence_and_conduction_edges_against_the_vacuum_above_eV": {"r²SCAN+rVV10": [-4.706, -3.832], "rev-vdW-DF2": [-4.738, -3.847], "rev-vdW-DF2 with spin–orbit coupling": [-4.725, -3.853], "optB86b-vdW": [-4.693, -3.787], "LDA": [-4.751, -3.861], "HSE06": [-4.864, -3.632]}, "their_places": {"r²SCAN+rVV10": ["Γ, with 82% and 18% on the layers from the bottom", "K, with 0% and 100% on the layers from the bottom"], "rev-vdW-DF2 with spin–orbit coupling": ["Γ, with 78% and 22% on the layers from the bottom", "K, with 0% and 100% on the layers from the bottom"], "HSE06": ["Γ, with 83% and 17% on the layers from the bottom", "K, with 0% and 100% on the layers from the bottom"]}}, "second hollow": {"sites": "AbA CbC", "energy_over_the_first_hollow_meV_per_cell": {"r²SCAN+rVV10": 17.3, "optB86b-vdW": 18.59, "LDA": 30.0, "HSE06-D3(BJ)": 23.01}, "spacing_A": {"r²SCAN+rVV10": 3.254, "rev-vdW-DF2": 3.165, "optB86b-vdW": 3.184, "LDA": 3.086}, "potential's_step_mV": {"r²SCAN+rVV10": 1377.4, "rev-vdW-DF2": 1362.9, "optB86b-vdW": 1375.7, "LDA": 1296.1, "HSE06-D3(BJ)": 1485.3}, "upward_force_left_on_the_upper_layer_eV_per_A_per_cell": {"HSE06-D3(BJ)": -0.128}, "electrons_moved_up_1e12_per_cm2": {"r²SCAN+rVV10": [3.24]}, "shear_mode_of_rigid_layers_per_cm": {"r²SCAN+rVV10": 14.0, "rev-vdW-DF2": 14.7, "optB86b-vdW": 14.4, "LDA": 14.5}, "breathing_mode_of_rigid_layers_per_cm": {"r²SCAN+rVV10": 29.6, "rev-vdW-DF2": 30.2, "optB86b-vdW": 29.8, "LDA": 28.2}, "gap_eV": {"r²SCAN+rVV10": 0.899, "rev-vdW-DF2": 0.918, "rev-vdW-DF2 with spin–orbit coupling": 0.899, "optB86b-vdW": 0.934, "LDA": 0.972, "HSE06": 1.255}, "valence_and_conduction_edges_against_the_vacuum_above_eV": {"r²SCAN+rVV10": [-4.734, -3.835], "rev-vdW-DF2": [-4.769, -3.852], "rev-vdW-DF2 with spin–orbit coupling": [-4.756, -3.858], "optB86b-vdW": [-4.725, -3.791], "LDA": [-4.81, -3.837], "HSE06": [-4.89, -3.635]}, "their_places": {"r²SCAN+rVV10": ["Γ, with 83% and 17% on the layers from the bottom", "K, with 0% and 100% on the layers from the bottom"], "rev-vdW-DF2 with spin–orbit coupling": ["Γ, with 78% and 22% on the layers from the bottom", "K, with 0% and 100% on the layers from the bottom"], "HSE06": ["Γ, with 84% and 16% on the layers from the bottom", "K, with 0% and 100% on the layers from the bottom"]}}, "bridge": {"sites": "midway between the hollows", "energy_over_the_first_hollow_meV_per_cell": {"r²SCAN+rVV10": 20.86, "LDA": 29.67, "HSE06-D3(BJ)": 33.4}, "spacing_A": {"r²SCAN+rVV10": 3.31, "LDA": 3.149}, "potential's_step_mV": {"r²SCAN+rVV10": 1393.7, "LDA": 1319.2, "HSE06-D3(BJ)": 1498.9}, "upward_force_left_on_the_upper_layer_eV_per_A_per_cell": {"HSE06-D3(BJ)": -0.124}}, "eclipsed": {"sites": "AbA AcA", "energy_over_the_first_hollow_meV_per_cell": {"r²SCAN+rVV10": 70.4, "optB86b-vdW": 70.44, "LDA": 72.66, "HSE06-D3(BJ)": 122.34}, "spacing_A": {"r²SCAN+rVV10": 3.761, "rev-vdW-DF2": 3.667, "optB86b-vdW": 3.676, "LDA": 3.667}, "potential's_step_mV": {"r²SCAN+rVV10": 1427.9, "rev-vdW-DF2": 1423.7, "optB86b-vdW": 1435.9, "LDA": 1371.1, "HSE06-D3(BJ)": 1529.1}, "upward_force_left_on_the_upper_layer_eV_per_A_per_cell": {"HSE06-D3(BJ)": -0.104}}}, "sliding_between_the_hollows": {"change_in_the_step_from_the_first_to_the_second_mV": {"r²SCAN+rVV10": -18.3, "rev-vdW-DF2": -22.2, "optB86b-vdW": -20.4, "LDA": -22.3, "HSE06-D3(BJ)": -14.2}, "half_the_change_in_polarisation_pC_per_m": {"r²SCAN+rVV10": 0.081, "rev-vdW-DF2": 0.098, "optB86b-vdW": 0.091, "LDA": 0.099, "HSE06-D3(BJ)": 0.063}, "methods_agree_on_that_change's_sign": "yes", "methods_agree_on_the_lower_hollow": "yes", "barrier_from_the_lower_hollow_meV_per_cell": {"r²SCAN+rVV10": 22.44, "LDA": 33.67}, "barrier_from_the_lower_hollow_meV_per_A2": {"r²SCAN+rVV10": 2.475, "LDA": 3.841}, "barrier_from_the_higher_hollow_meV_per_cell": {"r²SCAN+rVV10": 5.13, "LDA": 3.67}, "largest_shear_stress_out_of_the_lower_hollow_MPa": {"r²SCAN+rVV10": 545.0, "optB86b-vdW": 582.0, "LDA": 800.0}}, "r²SCAN+rVV10_along_the_long_diagonal": {"shift_from_the_eclipsed_stacking_A": [0.0, 0.934, 1.868, 2.335, 2.802, 3.269, 3.736, 4.67], "energy_meV_per_cell": [70.4, 44.6, 0.0, 9.72, 20.86, 21.35, 17.3, 48.2], "spacing_A": [3.761, 3.515, 3.188, 3.244, 3.31, 3.298, 3.254, 3.534], "potential's_step_mV": [1427.9, 1411.9, 1395.8, 1396.2, 1393.7, 1385.3, 1377.4, 1408.4]}, "r²SCAN+rVV10_structure_in_the_first_hollow": {"cell_A": [[2.802, -1.6178, 0.0], [2.802, 1.6178, 0.0], [0.0, 0.0, 24.0]], "fractional_positions": {"S": "0.0000 0.0000 0.2994; 0.3333 0.3333 0.5664", "Mo": "0.3333 0.3333 0.3629; 0.0000 0.0000 0.6300", "Se": "0.0000 0.0000 0.4336; 0.3333 0.3333 0.7006"}}, "run_times": ["r²SCAN+rVV10 relaxation in VASP, 6 runs (3 to 6 atoms): 49 to 389 s each on 8 vCPUs (AMD EPYC).", "r²SCAN+rVV10 relaxation in VASP, 6 runs (6 atoms): 206 to 439 s each on 16 vCPUs (AMD EPYC, Intel Xeon).", "r²SCAN+rVV10 single point and bands in VASP, 2 runs (6 atoms): 85 to 98 s each on 16 vCPUs (AMD EPYC).", "r²SCAN+rVV10 single points in VASP, 2 runs (6 atoms): 477 to 590 s each on 8 vCPUs (AMD EPYC).", "rev-vdW-DF2 relaxation in VASP, 10 runs (3 to 6 atoms): 29 to 368 s each on 8 vCPUs (AMD EPYC, Intel Xeon).", "rev-vdW-DF2 single point and bands in VASP, 2 runs (6 atoms): 64 to 102 s each on 8 vCPUs (AMD EPYC, Intel Xeon).", "rev-vdW-DF2 single point and bands with spin–orbit coupling in VASP, 2 runs (6 atoms): 252 to 273 s each on 16 vCPUs (AMD EPYC).", "rev-vdW-DF2 single points in VASP, 2 runs (6 atoms): 250 to 310 s each on 8 vCPUs (Intel Xeon).", "optB86b-vdW relaxation in VASP, 10 runs (3 to 6 atoms): 31 to 293 s each on 8 vCPUs (AMD EPYC, Intel Xeon).", "optB86b-vdW single point and bands in VASP, 2 runs (6 atoms): 95 to 143 s each on 8 vCPUs (AMD EPYC, Intel Xeon).", "optB86b-vdW single points in VASP, 2 runs (6 atoms): 221 to 361 s each on 8 vCPUs (AMD EPYC, Intel Xeon).", "LDA relaxation in VASP, 10 runs (3 to 6 atoms): 12 to 237 s each on 8 vCPUs (AMD EPYC, Intel Xeon).", "LDA single point and bands in VASP, 2 runs (6 atoms): 63 to 72 s each on 8 vCPUs (Intel Xeon).", "LDA single points in VASP, 2 runs (6 atoms): 105 to 155 s each on 8 vCPUs (AMD EPYC, Intel Xeon).", "HSE06-D3(BJ) single point in VASP, 4 runs (6 atoms): 796 to 2,364 s each on 32 vCPUs (AMD EPYC).", "r²SCAN+rVV10 single points with spin in VASP, 2 runs (6 atoms): 466 to 649 s each on 8 vCPUs (AMD EPYC).", "r²SCAN+rVV10 single points of the layers, together and alone, in VASP, 2 runs (6 atoms): 181 to 347 s each on 8 vCPUs (AMD EPYC, Intel Xeon)."]}